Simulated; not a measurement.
{"formula": "C13H10N2O4", "space_group": "P2_1", "property": "Bader charges", "method": {"name": "r²SCAN+rVV10, with Bader's analysis of the density", "program": "our DFT code", "known_error": "In our tests on over 100 crystals, our DFT code's and VASP's mean charges of an element differed by 0.01 e in the median, and by about 0.3 e at most, in perchlorates, where our DFT code's match a calculation with all the electrons."}, "notes": ["Sites are numbered by element in the order of the structure's list, and are given only where an element's atoms differ by 0.05 e or more.", "A Bader charge is not an oxidation state: in a salt it's usually smaller, and in an alloy it also counts how the atoms share the space.", "Our own script averages the atoms' charges, and gives any maximum of the density on a bond between two like atoms of a non-metal or metalloid to those atoms.", "The remaining notes are on the crystal's structure and ground state.", "In a crystal of molecules, the gap in r²SCAN+rVV10 was typically 35 to 45% narrower than by G₀W₀ in our tests."], "values": {"mean_charges_e": {"C": 0.24, "H": 0.13, "O": -0.86, "N": -0.48}, "charges_of_unlike_sites_e": {"C1": 0.02, "C2": 0.45, "C3": 0.03, "C4": -0.05, "C5": -0.03, "C6": 2.15, "C7": 0.01, "C8": 0.24, "C9": -0.04, "C10": -0.02, "C11": 0.01, "C12": -0.02, "C13": 0.35, "H1": 0.13, "H2": 0.04, "H3": 0.05, "H4": 0.13, "H5": 0.51, "H6": 0.08, "H7": 0.09, "H8": 0.06, "H9": 0.07, "H10": 0.12, "O1": -1.17, "O2": -1.28, "O3": -0.5, "O4": -0.5, "N1": -1.34, "N2": 0.37}, "mean_basin_volumes_Å3": {"C": 10.2, "H": 5.8, "O": 15.9, "N": 10.2}}, "structure": {"cell": {"a": 5.946, "b": 5.064, "c": 18.27, "beta": 91.42}, "sites": [["C", "2a", 0.0098, 0, 0.1161], ["C", "2a", 0.0914, 0.6199, 0.8248], ["C", "2a", 0.1038, 0.2991, 0.9207], ["C", "2a", 0.1736, 0.8756, 0.5533], ["C", "2a", 0.1865, 0.0786, 0.6045], ["C", "2a", 0.1707, 0.2294, 0.2665], ["C", "2a", 0.3057, 0.5528, 0.8032], ["C", "2a", 0.3159, 0.2273, 0.8975], ["C", "2a", 0.3487, 0.6945, 0.5496], ["C", "2a", 0.3707, 0.0971, 0.6523], ["C", "2a", 0.42, 0.353, 0.84], ["C", "2a", 0.466, 0.2105, 0.4027], ["C", "2a", 0.4562, 0.4115, 0.3505], ["H", "2a", 0.0281, 0.1991, 0.9662], ["H", "2a", 0.0286, 0.8593, 0.5164], ["H", "2a", 0.0525, 0.2229, 0.6084], ["H", "2a", 0.1741, 0.0638, 0.0991], ["H", "2a", 0.2377, 0.6197, 0.2804], ["H", "2a", 0.3314, 0.0678, 0.4058], ["H", "2a", 0.3778, 0.6538, 0.7571], ["H", "2a", 0.3439, 0.538, 0.5091], ["H", "2a", 0.3803, 0.2536, 0.6925], ["H", "2a", 0.4137, 0.7925, 0.1757], ["O", "2a", 0.0218, 0.3175, 0.214], ["O", "2a", 0.2004, 0.9962, 0.2802], ["O", "2a", 0.3385, 0.8926, 0.9827], ["O", "2a", 0.3789, 0.4501, 0.0879], ["N", "2a", 0.2767, 0.4354, 0.2989], ["N", "2a", 0.4336, 0.009, 0.9335]], "relaxed_in": "r²SCAN+rVV10", "starting_structure": "a measured one from the Crystallography Open Database"}, "ground_state": {"method": "r²SCAN+rVV10", "program": "our DFT code", "energy_above_hull_meV_per_atom": 331, "magnetic_order": "none"}, "run_times": {"this_property": ["Our DFT code, r²SCAN+rVV10 single point with Bader charges (58 atoms, 84 k-points): 78 s on 16 vCPUs (Intel Xeon)."]}}